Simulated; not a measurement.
{"formula": "Ta8Mn", "space_group": "I4/mmm", "property": "magnetic ground state among collinear orders", "method": {"name": "r²SCAN", "program": "dft", "known_error": "On metals of V to Ni other than oxides and halides in our tests, it told rightly whether a magnet has a net moment or is an antiferromagnet in 82 of 96, made strong magnets' net moments 14% too large on average, and gave moments to 13 of 22 that have no magnetic order. Its competing phases and elements may have used any of our builds. Put on one zero, their energies agreed within 0.13 meV per atom in nine of ten, but about one magnetic run in fifty ended in another state."}, "notes": ["The moments are spins alone, and a site's is that within a sphere whose radius is about 0.4 of its atom's shortest bond.", "A label such as Ta1 counts that element's sites, in the structure's order.", "The values with spin–orbit coupling rest on a further run, with no atom moved and the spins started along c. All the others leave it out.", "Moments that are too large can reverse the polarisation's sign, as they do in iron.", "In our tests r²SCAN made most magnetic metals' net moments too large, a few by over half. A weak moment can be several times too large, and even a large one may not be real."], "caution": "Some of these results are doubtful; see the notes after them.", "values": {"magnetic_order": "ferromagnetic", "kind_of_order_is_decided_in_this_method": true, "net_moment_μB_per_formula_unit": 1.77, "magnetisation_T": 0.13, "site_moments_μB": {"Ta1": -0.17, "Mn": 2.91}, "spin_polarisation_at_fermi_level_percent": -17, "with_spin_orbit": {"sizes_of_spin_moments_μB": {"Ta": {"from": 0.01, "to": 0.16}, "Mn": 2.93}, "net_spin_moment_μB_per_formula_unit": 1.92}, "without_it_on_the_same_k_points": {"sizes_of_spin_moments_μB": {"Ta": {"from": 0.01, "to": 0.16}, "Mn": 2.92}, "net_spin_moment_μB_per_formula_unit": 1.94}, "list_of_orders": [{"order": "spins opposed in none of the Mn–Mn pairs at 3.32 Å and half at 7.08 Å", "energy_meV_per_magnetic_atom": -0.4}, {"order": "parallel spins", "energy_meV_per_magnetic_atom": 0}, {"order": "spins opposed in none of the Mn–Mn pairs at 3.32 Å and all at 7.08 Å", "energy_meV_per_magnetic_atom": 8.9}, {"order": "spins opposed in half of the Mn–Mn pairs at 3.32 Å and 1/4 at 7.08 Å", "energy_meV_per_magnetic_atom": 106}, {"order": "spins opposed in all of the Mn–Mn pairs at 3.32 Å and half at 7.08 Å", "energy_meV_per_magnetic_atom": 131}]}, "structure": {"cell": {"a": 9.731, "c": 3.324}, "sites": [["Ta", "8h", 0.3359, 0.3359, 0], ["Ta", "8i", 0.3311, 0, 0], ["Mn", "2a", 0, 0, 0]], "relaxed_in": "r²SCAN", "starting_structure": "a calculated one from the Alexandria database"}, "ground_state": {"method": "r²SCAN", "program": "dft", "energy_above_hull_meV_per_atom": 62}, "notes_on_the_results": {"notes": ["By their coarse meshes of k-points, the list's energies can be several meV off.", "The polarisation is averaged over about 0.1 eV, and is negative since it favours the minority spin.", "This is the lowest state found from 16 collinear starts. The list's distances and energies, per Mn, are from rougher runs with fewer k-points, on one structure close to the final one. With the two compared states relaxed and with the full k-points, the best other state lies 4.1 meV per Mn higher."]}}